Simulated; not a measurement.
{"formula": "YBi2ScO6", "space_group": "R3", "property": "surface energy and band edges", "of": {"face": "(1 1 -2 0)", "terminations": ["O, with O at 0.83 Å beneath it as cut", "O, with O at 0.23 Å and O at 1.06 Å beneath it as cut"]}, "method": {"name": "r²SCAN on a slab", "program": "dft"}, "notes": ["The cut isn't flat, but goes round some atoms.", "The cut breaks 11.9 Bi–O (2.26 to 2.63 Å) and 8.0 Y–O (2.19 to 2.34 Å) bonds per nm², for the two new faces together.", "The slab's two sides differ, so its energy and stress are their means, and any pair of numbers is in the order of the terminations.", "The slab is bare and stoichiometric. A learned potential (PET-OMat) chose its cut.", "The values leave out spin–orbit coupling.", "The remaining notes are on the crystal's structure and ground state.", "With spin–orbit coupling a gap in r²SCAN is usually too narrow, so it needn't be nearer the real one than the gap without."], "caution": "Some of these results are doubtful; see the notes after them.", "structure": {"cell": {"a": 5.905, "c": 14.752}, "sites": [["Y", "3a", 0, 0, 0], ["Bi", "3a", 0, 0, 0.2152], ["Bi", "3a", 0, 0, 0.7145], ["Sc", "3a", 0, 0, 0.5038], ["O", "9b", 0.0225, 0.4264, 0.7781], ["O", "9b", 0.0486, 0.7603, 0.6078]], "relaxed_in": "r²SCAN", "starting_structure": "a calculated one from the Alexandria database", "slab": {"atoms": 60, "thickness_A": 17.7, "surface_cell": {"a": 5.98, "b": 8.41, "gamma": 88.9}}}, "values": {"mean_surface_energy_J_per_m2": null, "ionisation_energy_eV": null, "electron_affinity_eV": null}, "ground_state": {"method": "r²SCAN", "program": "dft", "energy_above_hull_meV_per_atom": 65, "magnetic_order": "none"}, "notes_on_the_results": {"notes": ["As cut, the slab has an electric field inside, from a polar cut or from charge that passes between its sides, and it wasn't relaxed. Another termination of this face needn't have one. Such a field tilts a slab's levels, and makes its energy depend on its thickness. So its figures are unreliable, and none is given as a value.", "The remaining notes are on the crystal's structure and ground state.", "Without spin–orbit coupling, a wide gap in r²SCAN of an oxide of Bi is typically within about 10% of the measured edge of absorption."], "on_the_method": {"known_error": "None applies, since it gives no value."}}, "run_times": {"this_property": ["The learned potential PET-OMat, first guess at the structure, which DFT may not use (10 atoms): 11 s on 4 vCPUs (Intel Xeon).", "The learned potential PET-OMat, screening and relaxations of candidate slabs, 6 runs (at most 128 atoms): from 82 s (1 face) to 8.0 min (14 faces) on 16 vCPUs, summing to 21 min.", "r²SCAN single point, 26 runs: from 9 s (20 atoms, 54 k-points) to 6.4 min (120 atoms, 35 k-points, cell with vacuum) on 16 vCPUs (AMD EPYC), summing to 37 min.", "r²SCAN single point, 6 runs (10 atoms): from 8 s (80 k-points) to 15 s (108 k-points) on 4 vCPUs (AMD EPYC), summing to 61 s.", "r²SCAN relaxation in a fixed cell, 2 runs (6 k-points, cell with vacuum): 30 s (40 atoms, 9 steps) and 39 s (60 atoms, 7 steps) on 16 vCPUs (AMD EPYC).", "r²SCAN single point with band energies (60 atoms, 12 k-points, bands at 29 k-points, cell with vacuum): 85 s on 16 vCPUs (AMD EPYC).", "r²SCAN single point with band energies, 2 runs (10 atoms, bands at 1 k-point): 4 s (50 k-points) and 4 s (4×4×4 k-mesh) on 4 vCPUs (AMD EPYC).", "HSE06 single point with band energies (10 atoms, 50 k-points, bands at 2 k-points): 20 s on 16 vCPUs (AMD EPYC).", "HSE06 single point (40 atoms, 6 k-points, cell with vacuum): 2.5 min on 16 vCPUs (AMD EPYC).", "Together these used 17 vCPU-hours.", "These runs were for 8 cuts of its faces together."]}}